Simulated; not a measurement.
{"formula": "K2RhF6", "space_group": "P-3m1", "property": "altermagnetism and spin splitting", "method": {"name": "r²SCAN", "program": "dft", "known_error": "Its classing of a given order agreed with a second analysis for all 137 antiferromagnets in our tests, so it is as sure as the calculated order and structure."}, "notes": ["In the calculated order, spins are opposed in all of the Rh–Rh pairs at 4.61 Å and in none at 5.72 Å. The real crystal's pattern can be another.", "The remaining notes are on the crystal's structure and ground state.", "r²SCAN can choose the wrong magnetic order, or give one to a crystal that really has none."], "caution": "The crystal's structure or ground state is in some doubt; see the notes after the results.", "structure": {"cell": {"a": 5.716, "c": 4.61}, "sites": [["K", "2d", "1/3", "2/3", 0.286], ["Rh", "1a", 0, 0, 0], ["F", "6i", 0.1618, 0.8382, 0.7707]], "relaxed_in": "r²SCAN", "starting_structure": "a calculated one from the Materials Project"}, "values": {"is_altermagnet": false, "largest_spin_moment_within_a_sphere_μB": 0.59}, "ground_state": {"method": "r²SCAN", "program": "dft", "energy_above_hull_meV_per_atom": 0, "magnetic_order": "antiferromagnetic"}, "notes_on_the_results": {"notes": ["It isn't an altermagnet, since a translation takes one spin's atoms to the other's, which makes the two spins' bands the same at every k-point. None of the orders that were searched is one.", "The remaining notes are on the crystal's structure and ground state.", "Learned potentials relaxed some other structures of this formula and put them higher, and DFT didn't calculate them, so one may still be lower.", "Without a U, the gap in r²SCAN of a compound with moments on an open d shell can be several times too narrow.", "The ground state leaves out spin–orbit coupling, which is strong on Rh, and can change or remove the moments, and with them the order and any gap."]}}